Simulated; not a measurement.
{"formula": "CsKEu2Sb2", "space_group": "P4mm", "property": "orbital make-up of the electronic states", "method": {"name": "r²SCAN+rVV10, with Löwdin's projections of the states", "program": "our DFT code", "known_error": "In our tests on 61 crystals, our DFT code and VASP agreed within 0.05 eV on a centre and 1 point on a share nine times in ten, but another choice of orbitals often changes a share by 10 to 60% of itself, and typically moves a centre by 0.1 eV, or by 0.3 for an early metal's d and 0.7 for a metal's p."}, "notes": ["Our DFT code projects the states on free atoms' orbitals, made orthogonal by Löwdin's method, and our own script averages over energy, so counts and shares are approximate.", "A shell's centre is the mean energy of the middle 80% of its filled states, over all its element's atoms, and its marks are the means around their 10% and 90% points. Its count includes its share of the bonds, so a formally empty shell has one too.", "Energies are from the valence-band top, and states are counted down to −12 eV, or −17 for Cs 5p, K 3p, Eu 5d, Sb 5s and Sb 5p. A shell may have gaps between its marks, so its centre is a mean and needn't be a level. Weight in a distant band can pull a mark far out, and the centre too.", "The shares of the highest filled and the lowest empty state are means over any states that are degenerate with them. Those within 0.3 eV can differ, since a flatter band nearby can outweigh that state.", "The rest of the states lies in shells that aren't named, such as most elements' outer s, or in no orbital, as between the atoms. Most metals' empty p shells aren't projected on, so their neighbours' counts and shares take in part of that weight.", "The empty d shell of Cs isn't projected on, so the other atoms' shares take in part of that weight.", "The d shell of Eu is wide enough to take in part of the neighbours' states, so its weight in the filled states can be too high.", "These states are calculated without spin–orbit coupling, which would split Cs 5p, Eu 4f and Sb 5p, and could mix or swap the make-up of the band edges.", "The remaining notes are on the crystal's structure and ground state.", "r²SCAN can make the volume of a compound of divalent Eu 5% too small.", "r²SCAN puts europium's filled 4f states too high, so the real gap may be much wider than r²SCAN's.", "With spin–orbit coupling a gap in r²SCAN+rVV10 is usually too narrow, so it needn't be nearer the real one than the gap without.", "r²SCAN+rVV10 can choose the wrong magnetic order, or give one to a crystal that really has none."], "caution": "The crystal's structure or ground state is in some doubt; see the notes after the results.", "values": {"filled_shells": {"Cs 5p": {"electrons_per_atom": 5.9, "centre_eV": -10.15, "lower_mark_eV": -10.2, "upper_mark_eV": -9.9}, "K 3p": {"electrons_per_atom": 6.0, "centre_eV": -15.85, "lower_mark_eV": -15.9, "upper_mark_eV": -15.8}, "Eu 5d": {"electrons_per_atom": 1.4, "centre_eV": null, "lower_mark_eV": null, "upper_mark_eV": -1.2}, "Eu 4f": {"electrons_per_atom": 6.9, "centre_eV": -0.09, "lower_mark_eV": -0.2, "upper_mark_eV": 0.0}, "Sb 5s": {"electrons_per_atom": 1.6, "centre_eV": -8.59, "lower_mark_eV": -9.0, "upper_mark_eV": -8.5}, "Sb 5p": {"electrons_per_atom": 4.2, "centre_eV": -1.74, "lower_mark_eV": -2.6, "upper_mark_eV": -1.3}}, "shares_within_0.3_eV_of_the_valence_band_top_percent": {"Eu 4f": 98, "Eu 5d": 1, "Sb 5p": 1, "the rest": 1}, "shares_within_0.3_eV_of_the_conduction_band_bottom_percent": {"Eu 5d": 64, "Eu 4f": 7, "Sb 5p": 3, "Sb 5s": 2, "the rest": 24}, "shares_of_the_highest_filled_state_percent": {"Eu 4f": 96, "Sb 5p": 3, "Eu 5d": 1}, "shares_of_the_lowest_empty_state_percent": {"Eu 5d": 57, "Eu 4f": 3, "Sb 5s": 2, "Sb 5p": 1, "the rest": 37}, "other_spins_edge_below_the_valence_band_top_eV": 1.06, "other_spins_edge_above_the_conduction_band_bottom_eV": 0.54, "top_and_bottom_have_opposite_spins": false}, "structure": {"cell": {"a": 5.492, "c": 8.601}, "sites": [["Cs", "1a", 0, 0, 0], ["K", "1b", 0.5, 0.5, 0.2618], ["Eu", "2c", 0.5, 0, 0.6328], ["Sb", "1a", 0, 0, 0.4321], ["Sb", "1b", 0.5, 0.5, 0.8379]], "relaxed_in": "r²SCAN+rVV10", "starting_structure": "a calculated one from the Open Quantum Materials Database"}, "ground_state": {"method": "r²SCAN+rVV10", "program": "our DFT code", "energy_above_hull_meV_per_atom": 45, "magnetic_order": "ferromagnetic", "kind_of_order_is_decided_in_this_method": false}, "notes_on_the_results": {"notes": ["Part of Eu 5d lies far down, among the s bands, which pull its lower mark down to −8.6 eV, and can pull its centre too, which comes out at −2.70 eV, so neither is given as a value.", "The highest energy at which Cs 5p holds most of the states is −10.03 eV, and the next band begins 1.00 eV above that. The highest energy at which K 3p holds most of the states is −15.83 eV, and the next band begins 5.50 eV above that.", "The remaining notes are on the crystal's structure and ground state.", "The magnetic order is undecided, since the lowest states are too close to rank with confidence.", "The gap depends on the order: in r²SCAN+rVV10 and on the same k-points, another state, with opposed spins and no net moment, has a gap that is 0.11 eV wider."]}, "run_times": {"this_property": ["Our DFT code, r²SCAN+rVV10 single point with density of states (6 atoms, 144 k-points, 700-point k-mesh for the density of states, spin-polarised): 85 s on 16 vCPUs (Intel Xeon)."]}}